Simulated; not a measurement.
{"formula": "Ag2HgSnTe2S2", "space_group": "C2", "property": "effective masses", "method": {"name": "r²SCAN+rVV10 without spin–orbit coupling or phonons, as the bare bands' conductivity masses, averaged over each edge's carriers at 300 K", "program": "The DFT code and BoltzTraP2 26.3.1"}, "notes": ["A carrier's mass is the harmonic mean over directions.", "The distance to the next band is the least at one k-point, among the states within 0.1 eV of the edge.", "Spin–orbit coupling on its heavy atoms can change the masses markedly.", "Coordinates of k are in the reciprocal axes of the conventional cell.", "The remaining notes are on the crystal's structure and ground state.", "The ground state's two gaps alone don't show whether spin–orbit coupling has inverted the bands.", "r²SCAN+rVV10 puts Cu's and Ag's filled d levels too high, so such a compound's gap is typically 0.6 to 1.1 eV too narrow, and can close."], "caution": "Some of these results are doubtful; see the notes after them.", "values": {"electron_mass_mₑ": 0.085, "electron_masses_by_direction_mₑ": {"along b": 0.067, "at 32° from the normal to the ab plane": 0.085, "at 32° from a": 0.11}, "electron_density_of_states_mass_mₑ": 0.077, "effective_density_of_conduction_states_at_300_K_per_cm3": 5.3e+17, "conduction_bottom_at": "Γ", "distance_to_the_next_conduction_band_eV": 1.94, "hole_mass_mₑ": 0.73, "hole_masses_by_direction_mₑ": {"at 18° from the normal to the ab plane": 0.61, "along b": 0.67, "at 18° from a": 1.0}, "hole_density_of_states_mass_mₑ": 1.4, "effective_density_of_valence_states_at_300_K_per_cm3": 4e+19, "valence_top_at": "near k = (0.02, 0, 0.04)", "distance_to_the_next_valence_band_eV": 0.03}, "structure": {"cell": {"a": 13.695, "b": 6.025, "c": 6.037, "beta": 115.1}, "sites": [["Ag", "4c", 0.247, 0, 0.3164], ["Hg", "2a", 0, 0.5451, 0], ["Sn", "2b", 0, 0.0584, 0.5], ["Te", "4c", 0.1405, 0.7852, 0.8666], ["S", "4c", 0.1143, 0.2687, 0.3588]], "relaxed_in": "r²SCAN+rVV10", "starting_structure": "a calculated one from the Open Quantum Materials Database"}, "ground_state": {"method": "r²SCAN+rVV10", "program": "dft", "energy_above_hull_meV_per_atom": 59, "magnetic_order": "none"}, "notes_on_the_results": {"notes": ["HSE06 puts the valence top at Γ, so the holes' masses may differ from these.", "The gap of these bands, 0.22 eV, is well under HSE06's with spin–orbit coupling, 0.55, so a light band's mass is probably too light."], "on_the_method": {"known_error": "These bands' gap is far from HSE06's, which our tests don't cover, and a light band's mass can then be off by a factor of two or more."}}, "run_times": {"this_property": ["r²SCAN+rVV10 single point with band energies, 5 runs (8 atoms, 96 k-points): from 9 s (bands at 72 k-points) to 21 s (bands at 281 k-points) on 16 vCPUs (AMD EPYC), summing to 83 s.", "r²SCAN+rVV10 single point with band energies (8 atoms, 96 k-points, bands at 1 k-point): 11 s on 4 vCPUs (AMD EPYC).", "BoltzTraP2, band interpolation and Boltzmann transport (8 atoms, 4 bands, 583 irreducible k-points): 5 s on 4 vCPUs (Intel Xeon).", "Together these used 23 vCPU-minutes."]}}